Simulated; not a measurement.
{"formula": "LiTaO3", "space_group": "Pnma", "property": "large polarons", "method": {"name": "r²SCAN, by Fröhlich's model and Feynman's solution of it, from the band masses, the Born charges and the vibrations at Γ", "program": "dft", "known_error": "In our tests on six simple semiconductors and halides, the electrons' coupling lay within 20% of the value that follows from measurements in five (listed by Devreese, arXiv:cond-mat/0004497) and was half of it in CuCl (whose measured phonon we took from memory), and holes, edges of d or f bands and compounds of Pb, Bi or Po weren't tested."}, "notes": ["Spin–orbit coupling is left out. Where the edge is made of the p, d or f levels of Ta, it can change a mass severalfold, and the other values change with the mass.", "Masses are in electron masses, at the polar phonons' energy from each band edge, and α is the Fröhlich coupling. The model leaves out short-range forces, which can trap a carrier whatever its α.", "The remaining notes are on the crystal's structure and ground state.", "In a wide-gap oxide of Ti, V, Nb, Ta, Mo or W, the gap in r²SCAN is typically 0 to 15% below the measured edge of absorption, by our tests."], "caution": "Some of these results are doubtful; see the notes after them.", "structure": {"cell": {"a": 5.076, "b": 8.498, "c": 4.701}, "sites": [["Li", "4a", 0, 0, 0], ["Ta", "4c", 0.0565, 0.25, 0.4431], ["O", "4c", 0.3918, 0.25, 0.6924], ["O", "8d", 0.2022, 0.6023, 0.7068]], "relaxed_in": "r²SCAN", "starting_structure": "a calculated one from the Materials Project"}, "values": {"electron_frohlich_coupling": null, "electron_polaron_binding_meV": null, "electron_polaron_mass_m_e": null, "hole_frohlich_coupling": null, "hole_polaron_binding_meV": null, "hole_polaron_mass_m_e": null, "mean_longitudinal_polar_phonon_meV": null}, "ground_state": {"method": "r²SCAN", "program": "dft", "energy_above_hull_meV_per_atom": 111, "magnetic_order": "none"}, "notes_on_the_results": {"notes": ["A vibration at Γ is imaginary, at 46i cm⁻¹, so the crystal would distort. That vibration's kinetic energy is 67% Li and 33% O.", "ε∞ is 4.56. What follows is for the undistorted crystal, and leaves out any vibration that stays imaginary with the long wave's own field. By the others, 1/ε∞ − 1/ε₀, as a mean over directions, is 0.197. The longitudinal polar modes that screen most lie between 17 and 108 meV. One mean stands for them only roughly. Of all this, only ε∞ counts as a value.", "Electrons, at Γ: the conductivity mass is 1.1, and α uses ⟨√m⟩² = 1.1. Summed over the polar modes, α is 3.27, and with a mean phonon of 61 meV the length √(ħ/2mω) is 7.5 Å. The polaron is bound by 208 meV, and its mass is 2.4. None of these numbers for the electrons counts as a value, since the crystal would distort.", "Holes, at Γ: the conductivity mass is 2.9, and α uses ⟨√m⟩² = 3.4. Summed over the polar modes, α is 6.22, and with a mean phonon of 57 meV the length √(ħ/2mω) is 4.4 Å. The polaron is bound by 400 meV, and its mass is 36. By direction and band, the masses run from about 1.7 to 10 or more, so one mass stands for them only roughly. The polaron's binding and mass are unsure, since so strongly coupled a carrier may well trap itself and hop, which a large polaron's model doesn't describe. None of these numbers for the holes counts as a value, since the crystal would distort.", "The remaining notes are on the crystal's structure and ground state.", "The crystal lies 111 meV per atom above another structure of this formula, a measured one (COD 2101846) in space group R3c."]}, "run_times": {"this_property": ["r²SCAN DFPT Γ-point phonons, permittivity and Born charges with their ground state (20 atoms, 48 k-points, 192-point k-mesh for the field's response in a reduced basis): 4.5 min on 16 vCPUs (AMD EPYC).", "r²SCAN single point with band energies (20 atoms, 48 k-points, bands at 56 k-points): 6 s on 16 vCPUs (Intel Xeon).", "Together these used 74 vCPU-minutes."]}}